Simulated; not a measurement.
{"property": "migration barrier of a dopant or an impurity", "host": "ZnS", "host_structure": "zinc-blende", "guest": "H", "defect": "interstitial H", "charge": -1, "unpaired_electrons": 0, "choice_of_charge": "A rough first look in r²SCAN tried the charges +1 and −1. This one was taken as the lowest of those over part of the gap. It needn't be the stable one at a given Fermi level.", "definition": "The highest point of the lowest path that was found on which the guest can travel without end in at least one direction, counted from the defect's lowest form (a form is a relaxed local minimum), at a fixed charge and spin. As for diffusion in equilibrium, the path needn't pass through that form, though a guest that starts there has to get out of it first. The guest may take a host atom's site while that atom stays beside it (within 3.3 Å for the lowest form, unless the path has a lower one, and about 4.7 Å on the way, or 0.3 Å more in the larger cell). It leaves out the energy to form the defect, and any trapping at others.", "method": "Plane-wave PAW DFT in our DFT code, on the host's r²SCAN lattice, with the supercell fixed and all atoms free. Forms were relaxed from many starts and joined by climbing-image elastic bands, in r²SCAN at 420 eV, in 64 sites with 2×2×2 k-points. The search then went on from its low forms and hops in 216 sites with one mean-value k-point. In all it took 35 relaxations and 35 bands in r²SCAN. r²SCAN's barrier is from single points on the deciding structures, at 520 eV with 2×2×2 k-points. HSE06's adds to each of those the change from r²SCAN to HSE06 in the 64-site cell, where both relaxed the forms and the bands. HSE06 had no search of its own. The barrier has no spin polarisation. Single points at 420 eV, with the searches' k-points, then tested the lowest form and the highest saddle against r²SCAN's triplet and, if that lay under 2.5 eV above, against a start with opposite spins. Warnings about magnetism can come from those. A charged cell has a uniform background, and no correction, which would nearly cancel in a barrier. There is no zero-point, thermal, spin–orbit or added dispersion term.", "known_errors": "Against measured barriers of interstitials, r²SCAN missed 13 in covalent semiconductors, mostly silicon, by 0.11 eV on average (at worst 0.75 too low); 5 of H, Li and He in TiO₂, SnO₂ and In₂O₃ by 0.42 eV on average (at worst 1.15 too low); and 10 loosely measured ones, most in nitrides, by 0.43 eV on average (at worst 1.15 too low). HSE06 did about as well. None was of a halogen or in HfO₂, ZrO₂ or Al₂O₃, and a measured barrier can include trapping or be along a harder direction. The search can miss a lower form or path. A second one, with other random starts and twice the effort, moved 3 of 97 barriers by over 0.1 eV. VASP, on the same structures, came within 0.02 eV of 18 r²SCAN barriers of closed-shell defects in hosts with a gap, on average, and 0.11 at worst.", "migration_barrier_eV": {"r2SCAN": 1.11, "HSE06": 1.09}, "r2SCAN_barrier_is_for_travel": "in all three dimensions", "directions": {"about": "These are r²SCAN's as relaxed, and those by extent count from form A. Directions and planes are in the conventional cell, and stand for their equivalents, which together may span more dimensions than one path does. All but the lowest had a lighter search, and so are upper bounds.", "r2SCAN_barriers_by_extent_of_travel_eV": {"in all three dimensions": 1.11}}, "path": {"about": "Structures and energies here are r²SCAN's as relaxed, before the final single points, and energies count from form A. A letter stands for all of a form's copies by symmetry, and a hop may be taken either way. Up to five of the lowest forms are listed, with those on the path. Other atoms than those named may lie well off their sites.", "forms": {"A": {"r2SCAN_energy_eV": 0.0, "is": "H between the sites. Nearest to the guest are 2 Zn at 1.77 to 1.79 Å."}}, "hops": [{"hop": 1, "between": ["A", "A"], "largest_moves": "H by 3.7 Å", "r2SCAN_energies_along_it_eV": [0.0, 0.09, 0.8, 1.11, 0.98, 0.57, 0.13, 0.0], "is_the_highest": true}], "a_sequence_of_hops_that_repeats": [1], "at_the_highest_saddle": "Nearest to the guest are 1 Zn at 1.60 Å."}, "r2SCAN_as_relaxed_by_sites_in_the_supercell_eV": {"64": 1.18, "216": 1.11, "64, for the larger cell's form and saddle": 1.18}, "structures": {"about": "The cells are the host's r²SCAN ones. The atoms are those within 4.5 Å of the guest, in Å from it, as r²SCAN relaxed them. The saddle needn't lie beside the lowest form.", "space_group": "F-43m (216)", "conventional_cell_ang": [[5.389, 0.0, 0.0], [0.0, 5.389, 0.0], [0.0, 0.0, 5.389]], "supercell_ang": [[0.0, -16.167, 0.0], [-16.167, 0.0, 0.0], [0.0, 0.0, -16.167]], "lowest_form": ["H 0.00 0.00 0.00", "Zn 1.05 1.05 0.97", "Zn -1.06 -1.06 0.98", "Zn -1.31 1.32 -1.41", "Zn 1.32 -1.32 -1.42", "S 0.00 0.00 2.79", "S -2.80 0.04 -0.14", "S 0.04 -2.80 -0.15", "S -0.03 2.81 -0.14", "S 2.81 -0.03 -0.15", "S 0.00 0.00 -2.85", "Zn 1.38 -1.37 4.00", "Zn -1.37 1.38 4.00", "S -2.61 -2.61 2.50", "S 2.62 2.62 2.50", "Zn -4.07 1.37 1.25", "Zn 1.37 -4.07 1.25", "Zn 4.08 -1.36 1.25", "Zn -1.36 4.08 1.25"], "highest_saddle": ["H 0.00 0.00 0.00", "Zn 0.00 -1.60 0.00", "S -1.67 -0.71 -1.67", "S 1.67 -0.70 1.67", "Zn -0.09 0.65 -2.65", "Zn -2.65 0.65 -0.09", "Zn 2.65 0.65 0.09", "Zn 0.09 0.65 2.65", "S 1.35 2.00 -1.34", "S -1.34 2.00 1.35", "Zn 0.00 3.34 0.00", "S 1.29 -3.21 -1.29", "S -1.29 -3.21 1.29", "Zn 2.67 -1.97 -2.67", "Zn -2.67 -1.97 2.67", "S 1.33 -0.63 -4.04", "S -4.04 -0.63 1.33", "S 4.04 -0.63 -1.32", "S -1.32 -0.63 4.04"]}, "warnings_in_any_run_including_those_set_aside": {"cutoff_below_recommended": "The cutoff of 420 eV is below the recommended 500 eV.", "lost_moment": "An atom or the cell lost its initial magnetic moment."}, "run_times": ["a first look at one charge, with several r²SCAN relaxations side by side, in our DFT code (65 atoms): 507 s on 16 vCPUs (AMD EPYC).", "a stretch of the search, which is many r²SCAN relaxations and elastic bands, in our DFT code, 3 runs (65 to 217 atoms): 1,862 to 6,179 s each on 16 vCPUs (AMD EPYC).", "r²SCAN single point, in our DFT code, 2 runs (65 atoms): 40 to 59 s each on 16 vCPUs (AMD EPYC).", "r²SCAN single point, at the higher cutoff and on the finer mesh, in our DFT code, 2 runs (217 atoms): 278 to 281 s each on 16 vCPUs (AMD EPYC).", "relaxations in r²SCAN and then in HSE06, in our DFT code (65 atoms): 161 s on 16 vCPUs (AMD EPYC).", "elastic bands in r²SCAN and then in HSE06, with their ends' relaxations, in our DFT code (65 atoms): 857 s on 16 vCPUs (AMD EPYC).", "HSE06 single point, in our DFT code (65 atoms): 133 s on 16 vCPUs (AMD EPYC).", "r²SCAN single points that test a closed shell against spin-polarised states, in our DFT code (217 atoms): 530 s on 16 vCPUs (AMD EPYC).", "r²SCAN and HSE06 single points that test a closed shell against spin-polarised states, in our DFT code, 2 runs (65 atoms): 436 to 519 s each on 16 vCPUs (AMD EPYC)."]}